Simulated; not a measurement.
{"formula": "GaAl3P4", "space_group": "P-43m", "property": "vacancy", "of": {"defect": "P vacancy", "charge": 0}, "method": {"name": "r²SCAN supercell, relaxed in a fixed cell", "program": "dft", "known_error": "In 25 pure metals the vacancy's energy was 0.3 eV from the measured one on average and up to 1.1 eV off, and five vacancies other than O's in compounds with a gap were 0.2 to 1.1 eV too low; no alloy or metallic compound was checked, and of magnetic compounds only two oxides, whose O vacancies were 0.3 and 0.9 eV too high."}, "notes": ["It is in a supercell of 64 atoms that repeats every 10.9 Å.", "In the compound the chemical potential of P is at most its element's, and wherever it is lower, the vacancy costs less by as much.", "Only the neutral defect was calculated, though in a crystal with a gap a charged one may cost less.", "The remaining notes are on the crystal's structure and ground state.", "The gap in r²SCAN is typically 20 to 30% too narrow, by our tests."], "values": {"formation_energy_with_its_atom_put_in_its_element_eV": 4.51, "the_same_with_no_atom_moved_eV": 4.76, "element_as": "black P (space group Cmce; measured enthalpies usually start from red P or else from white P, which lies higher)", "change_of_net_moment_muB": 1.0}, "structure": {"cell": {"a": 5.474}, "sites": [["Ga", "1a", 0, 0, 0], ["Al", "3c", 0, 0.5, 0.5], ["P", "4e", 0.2502, 0.2502, 0.2502]], "relaxed_in": "r²SCAN", "starting_structure": "an ordered model of a disordered alloy, made by putting other elements into a structure from the Materials Project or the Crystallography Open Database and relaxing it with the learned potential PET-OMat"}, "ground_state": {"method": "r²SCAN", "program": "dft", "energy_above_hull_meV_per_atom": 3, "magnetic_order": "none"}, "notes_on_the_results": {"notes": ["Relaxing moves the nearest atoms: 3 Al by 0.20 Å inwards on average; 1 Ga by 0.11 Å inwards.", "The crystal's gap in r²SCAN is 1.94 eV, and the vacancy leaves 1.0 electrons in it, about 1.2 eV above the valence band. Its empty levels lie down to about 0.1 eV under the conduction band.", "A learned potential (PET-OMat) gave DFT its first guess, and found no other low minimum by pushing the atoms around this vacancy."]}, "run_times": {"this_property": ["The learned potential PET-OMat, relaxations of a supercell with a vacancy (63 atoms, 1 defect position): 37 s on 16 vCPUs (AMD EPYC).", "r²SCAN relaxation in a fixed cell, 3 runs (4 k-points): from 10 s (64 atoms, 5 steps) to 24 s (63 atoms, spin-polarised, 4 steps) on 16 vCPUs (AMD EPYC), summing to 46 s.", "r²SCAN single point, 4 runs (63 atoms, spin-polarised): from 14 s (4 k-points) to 38 s (3×3×3 k-mesh) on 16 vCPUs (AMD EPYC), summing to 82 s.", "r²SCAN single point, 2 runs (8 atoms): 3 s (32 k-points) and 8 s (6×6×6 k-mesh) on 4 vCPUs (AMD EPYC).", "Together these used 45 vCPU-minutes.", "Its runs, timed or not, include those on the perfect crystal, but not any shared ones behind its element's energy."]}}